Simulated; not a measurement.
{"formula": "SrCa2BN3", "space_group": "P4/mmm", "property": "lattice thermal conductivity", "of": {"temperature_K": 600}, "method": {"name": "the phonons' Boltzmann equation by relaxation times, with three-phonon and isotope scattering, and wave-like tunnelling between branches, on forces from r²SCAN", "program": "The DFT code and phono3py 4.13, with our own scripts for the force constants", "known_error": "In our tests near 300 K, some in PBEsol, crystals that were too anharmonic for this method or had imaginary modes came out at 0.3 to 4 times the measured value."}, "notes": ["Sr and Ca are ordered here on sites with like surroundings, over which a real sample may mix them at random. The conductivity is the ordered model's. Scattering by disorder is left out, so the disordered alloy's may be several times lower, above all where it mixes unlike masses.", "An element's sites are numbered in the order in which the structure lists them.", "Wavevectors q are in the reciprocal axes of the conventional cell."], "caution": "Some of these results are doubtful; see the notes after them.", "values": {"conductivity_W_per_m_K": null}, "structure": {"cell": {"a": 3.679, "c": 8.175}, "sites": [["Sr", "1a", 0, 0, 0], ["Ca", "2h", 0.5, 0.5, 0.2771], ["B", "1b", 0, 0, 0.5], ["N", "1c", 0.5, 0.5, 0], ["N", "2g", 0, 0, 0.3351]], "relaxed_in": "r²SCAN", "starting_structure": "a calculated one, made by putting other elements into a structure from the Materials Project or the Crystallography Open Database and relaxing it with the learned potential PET-OMat"}, "ground_state": {"method": "r²SCAN", "program": "dft", "energy_above_hull_meV_per_atom": 44, "magnetic_order": "none"}, "notes_on_the_results": {"notes": ["The conductivity isn't settled, since the fitted force constants give imaginary phonons, among them one of 7i cm⁻¹ at q = (0, 0, 1/4) (in the Brillouin zone of P4/mmm), moving the atoms mostly perpendicular to c, with 40% of its kinetic energy on Sr, 36% on Ca and 21% on N (15% on N2), which may be the fit's error or a real instability.", "With the imaginary modes simply left out, phono3py gives 3.8 W/(m K) at 600 K, as a mean over directions, with principal values from 2.0 to 4.6. That is by relaxation times and tunnelling, and without four-phonon scattering. It may be far off, and counts as no value. In our test in DFT, five real crystals with modes of up to 110i cm⁻¹ came out at 0.3 to 1.9 times their measured conductivities.", "Its harmonic spectrum, by frozen waves, leaves it unsettled whether any mode is imaginary. The lowest came out at 3i cm⁻¹ at Z.", "The remaining notes are on the crystal's structure and ground state.", "In r²SCAN, a gap as narrow as this crystal's is often half the real one, or less."]}, "run_times": {"this_property": ["Drawing of randomly displaced supercells: 1 s on 4 vCPUs (AMD EPYC).", "r²SCAN single point, 102 runs: from 5 s (21 atoms, 45 k-points) to 29 s (35 atoms, 100 k-points) on 16 vCPUs (AMD EPYC), summing to 21 min.", "r²SCAN DFPT permittivity and Born charges with their ground state (7 atoms, 384 k-points, 1,372-point k-mesh for the density and further k-points of its own for the field's response): 21 s on 16 vCPUs (AMD EPYC).", "phono3py, harmonic phonons, after a fit of force constants to given forces (7 atoms, 1,575 q-points): 7 s on 16 vCPUs (AMD EPYC).", "phono3py, phonon Boltzmann transport by relaxation times with three-phonon scattering, after a fit of force constants to given forces (7 atoms, 1,575 q-points): 48 s on 16 vCPUs (AMD EPYC).", "Together these used 5.9 vCPU-hours."]}}